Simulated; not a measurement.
{"formula": "LaYO3", "space_group": "Ibca", "property": "core-level binding energy in X-ray photoemission", "of": {"line": "Y 3d5/2"}, "method": {"name": "HSE06 without the valence electrons' spin–orbit coupling, with a core electron taken out of one atom in a supercell of 40 atoms, and the valence electrons relaxed (ΔSCF)", "program": "dft", "known_error": "In our tests without moments, this calculation in HSE06 put 15 measured lines of elements past Ti too low by 0.4 to 2.8 eV, so only differences between one element's crystals should be set against measurements."}, "notes": ["The hole leaves the supercell charged. The DFT code adds 0.61 eV for its periodic images, with the electrons' permittivity of 3.9 that it gives in r²SCAN.", "Counted from the valence band's top, an energy tells as much of that top as of the atom's charge, and a spectrum that is counted from the Fermi level would lie higher.", "The sites of Y are numbered as the structure lists them, and a value without a site is the mean over its atoms.", "The energies are the calculation's own, with no measured line to set their scale. In the supercell, the DFT code's search for a lower state of the electrons was off. Satellites, vibrations and surfaces are left out.", "The remaining notes are on the crystal's structure and ground state.", "The gap in r²SCAN is typically 20 to 30% too narrow, by our tests."], "caution": "The crystal's structure or ground state is in some doubt; see the notes after the results.", "values": {"binding_energy_from_the_valence_band_top_eV": 153.15, "binding_energy_from_the_valence_band_top_by_site_eV": {"Y1": 153.14, "Y2": 153.16}, "counted_from": "the valence band's top"}, "structure": {"cell": {"a": 10.971, "b": 10.992, "c": 11.023}, "sites": [["La", "8a", 0, 0, 0], ["La", "8d", 0.25, 0.2236, 0], ["Y", "8c", 0.2182, 0, 0.25], ["Y", "8e", 0, 0.25, 0.2779], ["O", "16f", 0.098, 0.142, 0.1342], ["O", "16f", 0.1308, 0.1037, 0.8497], ["O", "16f", 0.1404, 0.1262, 0.3907]], "relaxed_in": "r²SCAN", "starting_structure": "an ordered model of a disordered alloy, made by putting other elements into a structure from the Materials Project or the Crystallography Open Database and relaxing it with the learned potential PET-OMat"}, "ground_state": {"method": "r²SCAN", "program": "dft", "energy_above_hull_meV_per_atom": 32, "magnetic_order": "none"}, "notes_on_the_results": {"notes": ["The same calculation in plain r²SCAN gives a mean of 155.16 eV. Part of that difference is the core's own, and alike in all of the element's crystals.", "The remaining notes are on the crystal's structure and ground state.", "Another structure of this formula, one from the Materials Project in space group Pnma, lies 16 meV per atom below the crystal."]}, "run_times": {"this_property": ["HSE06 single point (40 atoms, 2×2×2 k-mesh): 30 s on 16 vCPUs (AMD EPYC).", "r²SCAN DFPT permittivity and Born charges with their ground state (40 atoms, 16 k-points, further k-points of its own for the field's response): 27 s on 16 vCPUs (AMD EPYC).", "pydefect, image-charge correction: 2 s on 4 vCPUs (AMD EPYC).", "HSE06 ΔSCF core-level binding energy from a ground state and a spin-polarised core-hole run, 2 runs (40 atoms, 2×2×2 k-mesh): 22 min each on 16 vCPUs (AMD EPYC).", "r²SCAN single point (40 atoms, 2×2×2 k-mesh): 20 s on 4 vCPUs (AMD EPYC).", "r²SCAN ΔSCF core-level binding energy from a ground state and a spin-polarised core-hole run, 2 runs (40 atoms, 2×2×2 k-mesh): 38 to 40 s each on 16 vCPUs (AMD EPYC).", "Together these used 12 vCPU-hours."]}}